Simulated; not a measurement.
{"title": "A matched pair for the selective deposition of Al₂O₃: AlMe₂(OiPr), with no inhibitor, on oxidised Cu and on SiO₂", "precursor": "AlMe₂(OiPr) [isopropoxodimethylaluminium]", "series": ["Selective deposition: AlMe₂(OiPr) [isopropoxodimethylaluminium], with no inhibitor, on two surfaces. The first is each member in turn, and the second is amorphous SiO₂ with 4.1 OH per nm²", "Selective deposition: each precursor, with no inhibitor, on two surfaces. The first is Cu₂O(100) with 5.6 bridging OH per nm² (a model of copper's native oxide), and the second is amorphous SiO₂ with 4.1 OH per nm²"], "method": "Plane-wave PAW DFT, on periodic slabs. Learned potentials quenched any glass and proposed the poses and paths, and r²SCAN+rVV10 refined the lowest, so it gives the structures, bond lengths and charges. The other functionals' energies are single points on those structures, with hybrids only where the slab has a gap. A lower pose or path may exist, and only a few sorts of first reaction were searched.", "known_errors": "Such calculations failed our test of whether they predict a measured selectivity. A kinetic rule, which we fixed beforehand, turned their energies into a call of growth on one surface, on the other, or with no selectivity. It was right for 22 of 50 published cases (44%), where always saying “no selectivity” is right for 25. Of the 25 selective cases it got 6 and had 3 backwards, and it called 9 of the other 25 selective. Where all the functionals agreed it was right for 19 of 38. On 24 further cases it got 11, as does that same guess. This tests the slabs, the energies and that rule together, and says nothing of any one energy's accuracy. The simpler comparisons of rates that are given here weren't tested themselves, and neither they nor the methods' agreement should be read as a forecast of whether or where a film grows. Each surface is one small, ideal patch, which is taken to stay as it is. A rate is that of the most reactive site that was found, however scarce, so a face with few such sites can seem as reactive as one with many. Steps, grain boundaries, dirt, later reactions, the precursor's decomposition in the gas and the growth of nuclei are left out, so a ratio of first steps' rates isn't a film's selectivity. This method's transition states missed our check against measurements: r²SCAN+rVV10 put 18 of 19, mostly of small molecules on silicon and metals, lower against the gas than experiments do, and was off by 0.38 eV on average (76% of their mean size, or 3.7 decades in a rate at 250 °C), and rev-vdW-DF2 by 0.30 eV (59%). A second check judged r²SCAN+rVV10's mean errors by pass marks that we fixed beforehand. Its measurements are mostly of small molecules, and its desorptions mostly of weakly bound ones, near 200 K. The 55 free-energy barriers to desorption from metals were 22% off, mostly too high, which passes, but is no better than guessing one value for all (rev-vdW-DF2 was 30% off, mostly too low, and misses). Without Au and Ag r²SCAN+rVV10's error is 32%, which would miss. The 31 on bare oxides and graphite were 18% off, which passes (rev-vdW-DF2 was 29% off, and misses). The 20 prefactors of desorption were 1.5 decades off, mostly too high, which only just passes, but is no better than guessing one value for all. The 16 free-energy barriers to a first reaction on metals were 26% off, mostly too low, which misses (rev-vdW-DF2 was 26% off, mostly too low, and misses). The 14 free-energy barriers to a layer's decomposition on metals were 51% off, mostly too high, which misses, and is no better than guessing one value for all (rev-vdW-DF2 was 50% off, and misses). The worst was four times too high, in a perfect layer that left its fragments no free site, and 3 more layers gave no value. The 10 chances that a precursor reacts at a collision were 4.2 decades off, too high in 8, which misses, and is no better than guessing one value for all (rev-vdW-DF2 was 4.0 decades off, too high in 8, and misses). About half of those references are our estimates from the dose that saturates a face, whereas the calculation is for its best site. The 12 chances that H₂ or CH₄ reacts at a collision with a metal were 1.6 decades off, too high in 12, which passes (rev-vdW-DF2 was 1.0 decades off, too high in 10, and passes). The 43 full layers' densities were 27% off, which misses. On metals the outcome was right for 42 of 43 molecules that react on heating, and 18 of 27 that leave whole, which misses. Another 5 of its slowest cases hadn't ended. No rate was checked for a precursor of Mo, Ru or Hf, on a native oxide, or for any precursor on a layer. The SiO₂ slab isn't in its lowest form. The values here count from the slab as it was prepared, unless they say otherwise.", "definitions": "Energies are electronic ones, in eV, with no zero-point term. A binding energy, a top and a reaction energy count from the surface and the molecule apart, and are negative where they lie lower. A reaction's top is its highest saddle, or what stands in for one, and its products may lie higher still. Its barrier is that top above the whole molecule's bound state, as it's given. No barrier was searched between that state and the gas or a path's start, so the desorption barrier is taken as the binding's size. A reaction's values are those of the site where its path was followed, and its product may lie lower at another. A table of the fastest reaction's rates takes each method's own fastest at each temperature. A star marks what is bound to the surface, and ·H a molecule or ligand that has taken up a hydrogen.", "rates": {"about": "Rates are by transition-state theory, from each named method's energies on r²SCAN+rVV10's structures, with a value for each temperature. The spread is the range of the methods' logarithms. rev-vdW-DF2 and optB88-vdW are close kin, so their agreement shows little. Gases are ideal, with their translation, rigid rotation, symmetry number and spin. Calculated vibrations are r²SCAN+rVV10's harmonic ones, of the whole molecule and of the surface's light atoms that it engages. A small imaginary one counts as real, and any under 50 cm⁻¹ is raised to that. Estimated vibrations come from a rule of ours, which turns a gas's rigid motions into soft vibrations and is fitted to calculated ones, so their prefactors are only typical ones. On 919 calculated states, most of them outside that fit, it misses the free energy's thermal part by 12% on average (about 13-fold in a rate at 280 °C), and by far more with bulky ligands, so it's shifted to match a like calculated state where there is one. Every site is taken to cover 0.2 nm², to match the calculated one, to ignore its neighbours and to trap each molecule that strikes it while it's empty. Desorption follows from that by detailed balance. “At once” marks a constant over kT/h, about 10¹³ s⁻¹, where this theory fails and no spread is given. A reaction's rate is how fast an unreacted site is converted for good, if that were its only reaction. A product can fall back until its by-product leaves, or until a further step uses it up, which is assumed to take a second. Only the time that a site spends unreacted is counted, so a rate can exceed that step's. A reaction with no barrier, whose product lies below the bound molecule, is taken straight from the gas, with no wait as that molecule, so its rate is an upper limit. The rate includes the wait for a molecule, so it can't exceed the collisions, and methods that all reach that limit may still differ on the barrier. Tunnelling, other conformers and a weakly bound molecule's free gliding are left out, so the spread isn't the whole error. These are single steps on an ideal face, and not rates of growth.", "celsius": [150, 250, 350], "pressures_Pa": {"precursor": 10}}, "surfaces": {"oxidised Cu": {"is": "Cu₂O(100) with 5.6 bridging OH per nm² (a model of copper's native oxide)", "note": "A real native oxide is disordered, can have Cu(II) at its top, and has the metal beneath it. This slab has none of those, and no Cu that lacks a bond.", "slab's_band_edges_from_the_vacuum_eV": {"r²SCAN+rVV10": {"highest_filled": -4.16, "lowest_empty": -3.0}, "HSE06-D3(BJ)": {"highest_filled": -4.9, "lowest_empty": -2.51}}}, "SiO₂": {"is": "amorphous SiO₂ with 4.1 OH per nm²", "note": "This is one patch of 1.5 nm² of one glass, whose sites differ from each other and from other patches'. It has strained small rings, and hollows about 5 Å deep.", "its_form_here": "These are the values of another form of the surface, 0.02 eV below the prepared one in r²SCAN+rVV10, to which it relaxed once a molecule was taken off.", "slab's_band_edges_from_the_vacuum_eV": {"r²SCAN+rVV10": {"highest_filled": -7.92, "lowest_empty": -1.73}, "HSE06-D3(BJ)": {"highest_filled": -8.86, "lowest_empty": -1.55}}}}, "precursor_on_the_clean_surfaces": {"oxidised Cu": {"cell": "1.43 nm², 120 atoms before the gas, 1×1 k-points and 540 eV", "doubts": ["Some of these results are doubtful; see the notes after them."], "whole_molecule": {"held_by": "1 bond between its Al and the face's O, 1 bond between its O and the face's Cu and 1 hydrogen bond between its O and the face's H", "shortest_distances_Å": {"its Al to the face's O": 1.84, "its O to the face's Cu": 1.89, "its O to the face's H": 2.06}, "its_most_stretched_bond": "Al–O, by 8%", "bader_charge_of_the_bound_molecule_e": 0.12, "binding_energy_eV": {"r²SCAN+rVV10": -1.9, "rev-vdW-DF2": -1.49, "optB88-vdW": -1.73, "HSE06-D3(BJ)": -1.86, "spread": "0.41 eV (22%)"}, "vibrations": "calculated", "desorption": {"log10_prefactor_per_second_at_250_C": 20.0, "log10_rate_constant_per_second": {"r²SCAN+rVV10": [-1.5, 2.6, 5.4], "rev-vdW-DF2": [3.4, 6.6, 8.7], "optB88-vdW": [0.5, 4.2, 6.8], "HSE06-D3(BJ)": [-1.1, 3.0, 5.7], "spread": [4.9, 4.0, 3.3]}}}, "fastest_reaction_by_r²SCAN+rVV10_at_250_C": {"equation": "O–H* + AlMe₂(OiPr) → O–AlMe₂* + iPrOH", "sort": "exchange of its OiPr with the face's O–H", "lengths_at_its_top_Å": {"O–H, parting": 1.19, "H–O, forming": 1.27, "Al–O, forming": 1.88}, "barrier_eV": {"r²SCAN+rVV10": 0.6, "rev-vdW-DF2": 0.49, "optB88-vdW": 0.53, "HSE06-D3(BJ)": 0.49, "spread": "0.11 eV (18%)"}, "reaction_energy_with_the_by_product_in_the_gas_eV": {"r²SCAN+rVV10": -0.83, "rev-vdW-DF2": -0.61, "optB88-vdW": -0.68, "HSE06-D3(BJ)": -0.86, "spread": "0.25 eV (30%)"}, "desorption_barrier_of_the_by_product_eV": {"r²SCAN+rVV10": 1.24, "rev-vdW-DF2": 1.17, "optB88-vdW": 1.33, "HSE06-D3(BJ)": 1.29, "spread": "0.16 eV (13%)"}, "vibrations": "calculated", "log10_prefactor_per_second_at_250_C": 13.5}, "log10_rate_of_the_fastest_reaction_per_site_per_second": {"r²SCAN+rVV10": [4.4, 4.3, 4.3], "rev-vdW-DF2": [4.4, 4.3, 4.3], "optB88-vdW": [4.4, 4.3, 4.3], "HSE06-D3(BJ)": [4.4, 4.3, 4.3], "spread": [0.0, 0.0, 0.0]}, "other_reactions": [{"equation": "O–H* + AlMe₂(OiPr) → O–AlMe(OiPr)* + CH₄", "r²SCAN+rVV10": {"reaction_energy_with_the_by_product_in_the_gas_eV": -2.25, "the_same_with_the_product_settled_to_a_lower_form_which_the_rates_do_not_use_eV": -2.62}}, {"equation": "AlMe₂(OiPr) → AlMe(OiPr)* + Me*", "doubts": ["Some of these results are doubtful; see the notes after them."], "r²SCAN+rVV10": {"reaction_energy_eV": -1.65}, "notes_on_the_results": {"doubts": ["At 250 °C its product mostly falls back.", "Its reaction energy is that of a lower form of the product, to which no way was calculated."]}}], "notes_on_the_results": {"doubts": ["The face has rearranged under the bound molecule, in that 1 of its Cu–O bonds parted. The binding includes that, and no barrier to it was searched for."]}}, "SiO₂": {"cell": "1.45 nm², 101 atoms before the gas, 1×1 k-points and 540 eV", "whole_molecule": {"held_by": "1 bond between its Al and the face's O and 1 hydrogen bond between its O and the face's H", "shortest_distances_Å": {"its Al to the face's O": 1.99, "its O to the face's H": 1.37}, "its_most_stretched_bond": "Al–O, by 5%", "bader_charge_of_the_bound_molecule_e": 0.12, "binding_energy_eV": {"r²SCAN+rVV10": -1.82, "rev-vdW-DF2": -1.62, "optB88-vdW": -1.93, "HSE06-D3(BJ)": -1.81, "ωB97M-V": -1.75, "spread": "0.31 eV (17%)"}, "vibrations": "calculated", "desorption": {"log10_prefactor_per_second_at_250_C": 20.6, "log10_rate_constant_per_second": {"r²SCAN+rVV10": [-0.5, 3.6, 6.3], "rev-vdW-DF2": [2.0, 5.5, 7.9], "optB88-vdW": [-1.8, 2.5, 5.4], "HSE06-D3(BJ)": [-0.4, 3.6, 6.3], "ωB97M-V": [0.4, 4.2, 6.9], "spread": [3.8, 3.0, 2.5]}}}, "fastest_reaction_by_r²SCAN+rVV10_at_250_C": {"equation": "O–H* + AlMe₂(OiPr) → O–AlMe₂* + iPrOH", "doubts": ["Some of these results are doubtful; see the notes after them."], "sort": "exchange of its OiPr with the face's O–H", "reaction_energy_with_the_by_product_in_the_gas_eV": {"r²SCAN+rVV10": -1.16, "rev-vdW-DF2": -0.99, "optB88-vdW": -1.08, "HSE06-D3(BJ)": -1.17, "ωB97M-V": -1.14, "spread": "0.18 eV (16%)"}, "desorption_barrier_of_the_by_product_eV": {"r²SCAN+rVV10": 0.92, "rev-vdW-DF2": 0.85, "optB88-vdW": 0.93, "HSE06-D3(BJ)": 0.87, "ωB97M-V": 0.87, "spread": "0.08 eV (9%)"}, "vibrations": "calculated", "notes_on_the_results": {"doubts": ["No barrier was found on the path to its product, so its rate is an upper limit."]}}, "log10_rate_of_the_fastest_reaction_per_site_per_second": {"r²SCAN+rVV10": [4.4, 4.3, 4.3], "rev-vdW-DF2": [4.4, 4.3, 4.3], "optB88-vdW": [4.4, 4.3, 4.3], "HSE06-D3(BJ)": [4.4, 4.3, 4.3], "ωB97M-V": [4.4, 4.3, 4.3], "spread": [0.0, 0.0, 0.0]}, "other_reactions": [{"equation": "O–H* + AlMe₂(OiPr) → O–AlMe(OiPr)* + CH₄", "r²SCAN+rVV10": {"reaction_energy_with_the_by_product_in_the_gas_eV": -3.22}}, {"equation": "AlMe₂(OiPr) → AlC₄H₁₀O* + CH₃*", "r²SCAN+rVV10": {"reaction_energy_eV": -2.13}}]}}, "comparison": {"about": "These are calculated steps on ideal slabs, and no forecast of whether or where a film grows, even where the methods agree. A rule that we built on such steps called 22 of 50 published cases of selective deposition rightly (44%), where always saying “no selectivity” gets 25. What follows comes from the same states as the rates above. The precursor's uptake is how often an empty site gains it for at least a second. Where the bound molecule stays that long, every collision is assumed to count, less any that a calculated saddle before that state turns back. Otherwise it's the collisions times the chance of its likeliest reaction that leaves its central atom there. It has a range where a product can fall back or carry that atom off, or where the whole molecule, if it ignored its neighbours, would fill most sites but leaves within a second, as the further step that uses that state up takes a second or no time. Where r²SCAN+rVV10 has a by-product leave within that second, its calculated exit is the further step, and gives no range.", "log10_of_the_precursor's_uptake_on_oxidised Cu_over_that_on_SiO₂": {"r²SCAN+rVV10": [0.0, 0.0, 0.0], "rev-vdW-DF2": [0.0, 0.0, 0.0], "optB88-vdW": [0.0, 0.0, 0.0], "HSE06-D3(BJ)": [0.0, 0.0, 0.0], "spread": [0.0, 0.0, 0.0]}, "at_250_C": "By r²SCAN+rVV10, on oxidised Cu the precursor is taken up by reacting (O–H* + AlMe₂(OiPr) → O–AlMe₂* + iPrOH), at about 10^4 s⁻¹. On SiO₂ the precursor is taken up by reacting (O–H* + AlMe₂(OiPr) → O–AlMe₂* + iPrOH), at about 10^4 s⁻¹. On SiO₂ DFT didn't search for a barrier on the way to that path's start, so the rate may be too high. Its calculated uptake is within tenfold on the two by all 4 methods. It's over 1 s⁻¹ on both by all 4 methods."}, "run_times": {"about": "Measured hours of all the calculations that this pair draws on, most of which other records share. A card is a GPU.", "programs": ["dft", "dft", "PET-MAD-S 1.6.0", "simple-dftd3 1.7"], "r²SCAN+rVV10": {"core_hours": 325.63}, "rev-vdW-DF2": {"core_hours": 17.15}, "optB88-vdW": {"core_hours": 15.36}, "HSE06-D3(BJ)": {"core_hours": 120.36, "card_hours": 0.04}, "ωB97M-V": {"core_hours": 27.28, "card_hours": 0.06}, "searches, and other runs": {"core_hours": 210.65, "card_hours": 0.13}}}